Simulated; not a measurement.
{"formula": "Fe2MnGa", "space_group": "I4/mmm", "property": "magnetic moments under pressure", "method": {"name": "r²SCAN, from cells of slightly less and more volume with the shape and atoms relaxed, at 0 K", "program": "dft", "known_error": "In our tests of r²SCAN on three strongly magnetic metals, the net moment's fall with pressure was within 12% of the measured one in two of them, but three times too small in YFe₂, and in 29 crystals whose d ln m/d ln V was 1 or more, another meta-GGA found no magnetic order in half, and typically differed by a factor of two in the rest."}, "notes": ["The remaining notes are on the crystal's structure and ground state.", "r²SCAN puts the magnetic metals Cr, Fe and Co too low in energy beside many of their compounds, so one that has been made can seem unstable, most of all where that element is among its competing phases.", "r²SCAN can give a metal moments that are too large, or that the real one lacks, and can choose the wrong order."], "caution": "Some of these results are doubtful; see the notes after them.", "values": {"log_moment_slope_with_log_volume": 0.95, "hydrostatic_bulk_modulus_GPa": 114}, "structure": {"cell": {"a": 3.628, "c": 7.751}, "sites": [["Fe", "4d", 0, 0.5, 0.25], ["Mn", "2a", 0, 0, 0], ["Ga", "2b", 0, 0, 0.5]], "relaxed_in": "r²SCAN", "starting_structure": "a calculated one from the Materials Project"}, "ground_state": {"method": "r²SCAN", "program": "dft", "energy_above_hull_meV_per_atom": 88, "magnetic_order": "antiferromagnetic", "kind_of_order_is_decided_in_this_method": false}, "notes_on_the_results": {"notes": ["With 2% less and more volume (steps of 0.02 in ln V), and the shape and atoms relaxed, in the same magnetic order, the pressure changes by +2.38 and −2.19 GPa, which is a bulk modulus of 114 GPa. Each 1% of volume changes a by 0.30% and c by 0.41%.", "The integral of the spin density's size, which is 2.32 μB per atom, changes by −1.96% when squeezed and by +1.86% when stretched, so d ln m/d ln V is 0.95.", "Its elastic constants didn't settle whether the structure is mechanically stable, and these results are for it with its symmetry kept.", "The remaining notes are on the crystal's structure and ground state.", "The crystal's relaxation began in space group Fm-3m with 4 atoms in the primitive cell, and didn't keep that symmetry.", "The magnetic order is undecided, since a start with parallel spins from this structure ends lower.", "Relaxed from the crystal's structure, a start with parallel spins ends as low or lower, so the magnetic order is in doubt."]}, "run_times": {"this_property": ["r²SCAN relaxation in a fixed cell, 7 runs (8 atoms, 968 k-points, spin-polarised): from 13 s (1 step) to 17 s (3 steps) on 16 vCPUs (AMD EPYC), summing to 1.7 min."]}}